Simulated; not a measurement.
{"formula": "Ta3VMn2", "space_group": "P4/mmm", "property": "optical response and colour of a metal", "method": {"name": "r²SCAN", "program": "dft", "known_error": "In our tests on 21 metals, its reflectance near 633 nm missed the measured one by 4 percentage points in the median, but by 19 to 28 in copper, TiN and AuAl₂, and in an earlier test by 38 in VN."}, "notes": ["The spectrum is that of independent particles, without local fields or spin–orbit coupling. The free electrons' damping isn't calculated, but taken as 0.1 eV. The transitions between bands are smeared by 0.1 eV, and their lifetimes, which would smooth peaks and dips, are left out.", "A reflectance is a flat surface's at normal incidence, and the colour is that of its mirror reflection in daylight. They and ε are means over polarisations. The film is free-standing and has that mean ε, and the sunlight is AM1.5G. The sphere is far smaller than the wavelength, and a value for a range is a mean over photon energy.", "These are the figures of the magnetic order that is given, and can change much with that order. The plasma energy and colour can be far off if the moments are false.", "The lowest plasmon is taken as the first energy at which ε₁ rises through zero with an ε₂ under 2, or under 5 if that zero is sharp. The strongest peak of energy loss can lie far higher. Over 8 eV ε₁ often grazes zero, so the plasmon can be many eV wide, and another zero could have counted. Its energy hasn't been tested against measurement."], "caution": "The crystal's structure or ground state is in some doubt; see the notes after the results.", "values": {"unscreened_plasma_energy_of_free_electrons_eV": 4.66, "least_unscreened_plasma_energy_over_polarisations_eV": 3.65, "polarisation_of_plasmon_and_onset": "across c", "lowest_plasmon_eV": 22.6, "interband_onset_eV": null, "reflectance_percent": {"450 nm": 54, "550 nm": 55, "633 nm": 54, "650 nm": 54}, "permittivity_at_633_nm": {"ε1": 8.0, "ε2": 26}, "interband_ε2": {"0.5 eV": 42, "0.75 eV": 33, "1 eV": 35, "1.25 eV": 35, "1.5 eV": 28, "2 eV": 26, "3 eV": 24, "5 eV": 15}, "colour_CIELAB": {"L*": 79, "a*": 0, "b*": 0, "C*": 0}, "sunlight_absorbed_by_an_opaque_piece_percent": 41, "daylight_through_a_10_nm_film_percent": 16, "width_of_hyperbolic_range_eV": 0.0, "absorption_of_a_small_sphere_in_water_um2_per_um3": {"400 to 700 nm": 9.4, "700 to 1350 nm": 4.4}, "mean_interband_ε2_from_800_to_2500_nm": 34}, "structure": {"cell": {"a": 3.064, "c": 9.363}, "sites": [["Ta", "1a", 0, 0, 0], ["Ta", "2g", 0, 0, 0.3238], ["V", "1d", 0.5, 0.5, 0.5], ["Mn", "2h", 0.5, 0.5, 0.1617]], "relaxed_in": "r²SCAN", "starting_structure": "a calculated one from the Alexandria database"}, "ground_state": {"method": "r²SCAN", "program": "dft", "energy_above_hull_meV_per_atom": 52, "magnetic_order": "antiferromagnetic"}, "notes_on_the_results": {"notes": ["The free electrons' plasma energy is 4.66 eV (5.1 across c and 3.7 along c). The plasmon is given for light polarised across c, where the crystal conducts best. That polarisation's ε₁ first rises through zero at 0.97 eV, but with an ε₂ of 37 that is too damped to count as a plasmon. The lowest zero that is sharp, or has little loss, is the plasmon at 22.60 eV.", "For light polarised across c, the ε₂ of the transitions between bands is already over 1 at 0.3 eV, the lowest energy that is looked at, so no onset is given. A clear window, in which it stays under 1 just above the plasmon, is looked for only where the plasmon lies under 5 eV.", "The absorption of a small sphere of it in water has no strong, clear peak between 0.5 and 5 eV, but rises to 36 μm² per μm³ by 5 eV. The sphere's plasmon needs ε₁ near −3.5 and a small ε₂.", "From 1.17 eV to 1.51 eV, ε₁ is negative for one polarisation and positive for another, and that is the widest of several such stretches. But to count as hyperbolic it has to be larger in size than ε₂ in both, and no such range is 0.05 eV wide. Within that stretch it comes nearest at 1.28 eV, where ε is −3.9 + 35i across c and 10 + 36i along c.", "The remaining notes are on the crystal's structure and ground state.", "Only some starts reach its moments, and DFT often gives such a metal moments that the real one lacks, so this one's may not be real."]}, "run_times": {"this_property": ["r²SCAN single point with independent-particle optics (12 atoms, 512 k-points, 199 bands, k·p interpolation between the k-points, spin-polarised): 1.8 min on 16 vCPUs (AMD EPYC)."]}}